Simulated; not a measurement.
{"formula": "NaRa4B3N6", "space_group": "Im-3m", "property": "band gap", "method": {"name": "HSE06, without phonons or spin–orbit coupling, but for the values that name the coupling", "program": "dft", "known_error": "In our tests on 150 semiconductors to which it gave 1 to 4 eV, HSE06 missed the measured gap by 0.3 eV on average, and was up to about 1 eV too narrow in ionic ones."}, "notes": ["The change that spin–orbit coupling makes to the gap is from HSE06 made self-consistent with it.", "In our tests on 16 gaps under 4 eV, HSE06 with the coupling was 0.2 eV narrower than measured on average, and it can be 1 eV narrower in an ionic crystal.", "The remaining notes are on the crystal's structure and ground state.", "Nearly all the compounds of Ra from which the hull is built are copies of like elements' compounds, so a missing competing phase is likelier than usual."], "values": {"band_gap_eV": 2.5, "gap_type": "indirect", "valence_top_at": "H", "conduction_bottom_at": "Γ", "least_direct_gap_eV": 3.73, "least_direct_gap_at": "Γ", "band_gap_with_spin_orbit_eV": 2.27, "least_direct_gap_with_spin_orbit_eV": 3.52}, "structure": {"cell": {"a": 8.112}, "sites": [["Na", "2a", 0, 0, 0], ["Ra", "8c", 0.25, 0.25, 0.25], ["B", "6b", 0, 0.5, 0.5], ["N", "12e", 0.3335, 0, 0]], "relaxed_in": "r²SCAN", "starting_structure": "a calculated one, made by putting other elements into a structure from the Materials Project or the Crystallography Open Database, with its cell estimated from like compounds, by learned potentials and a fit to DFT's volumes"}, "ground_state": {"method": "r²SCAN", "program": "dft", "energy_above_hull_meV_per_atom": 0, "band_gap_eV": 1.93, "band_gap_with_spin_orbit_eV": 1.74, "magnetic_order": "none"}, "run_times": {"this_property": ["HSE06 single point (14 atoms, 32 k-points): 14 s on 16 vCPUs (AMD EPYC).", "HSE06 single point with band energies (14 atoms, 3×3×3 k-mesh, bands at 1 k-point): 12 s on 16 vCPUs (AMD EPYC).", "HSE06+SOC single point with band energies (14 atoms, 3×3×3 k-mesh, bands at 1 k-point): 17 min on 32 vCPUs (AMD EPYC).", "Together these used 9.2 vCPU-hours."]}}